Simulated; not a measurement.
{"formula": "TeSe4", "space_group": "Cc", "property": "piezoelectric response", "method": {"name": "r²SCAN+rVV10, from the Berry phases and stresses of strained cells, the Born charges and the vibrations at Γ, at 0 K, with the response to a field in r²SCAN", "program": "dft", "known_error": "In our tests of r²SCAN on three crystals like wurtzite, d₃₃ was 2 to 20% from the measured one, and a soft crystal's coefficients, or those whose electrons' and atoms' parts largely cancel, can be much further off."}, "notes": ["The coefficients are the independent ones of one domain, in Voigt's notation, with x along a and y in the plane of a and b. e is for a held strain, and d for a free crystal. Both change sign in the inverted crystal.", "The values leave out spin–orbit coupling.", "The remaining notes are on the crystal's structure and ground state.", "Without spin–orbit coupling, a narrow gap in r²SCAN+rVV10 of a compound of Sb, Te, Hg or Tl can be too wide as well as too narrow."], "values": {"largest_longitudinal_e_C_per_m2": null, "largest_longitudinal_d_pC_per_N": null, "largest_shear_d_pC_per_N": null, "size_of_hydrostatic_d_pC_per_N": null, "largest_longitudinal_g_mV_m_per_N": null, "largest_thickness_coupling_k2_percent": null, "largest_shear_thickness_coupling_k2_percent": null, "largest_clamped_film_e31f_C_per_m2": null, "largest_harvesting_figure_GPa": null, "e_C_per_m2": null, "d_pC_per_N": null}, "structure": {"cell": {"a": 14.878, "b": 4.822, "c": 10.174, "beta": 118.16}, "sites": [["Te", "4a", 0, 0.2116, 0], ["Se", "4a", 0.0762, 0.4433, 0.7494], ["Se", "4a", 0.1505, 0.1501, 0.6499], ["Se", "4a", 0.3561, 0.4734, 0.5494], ["Se", "4a", 0.3942, 0.305, 0.7836]], "relaxed_in": "r²SCAN+rVV10", "starting_structure": "a calculated one from the Alexandria database"}, "ground_state": {"method": "r²SCAN+rVV10", "program": "dft", "energy_above_hull_meV_per_atom": 117, "magnetic_order": "none"}, "notes_on_the_results": {"notes": ["No reliable coefficients were found. With the atoms free, the lowest eigenvalue of the elastic constants, which counts a shear's constant twice, is −4.2 GPa. That rests on soft vibrations, a small error in which would change it greatly, so the calculation can't tell whether the crystal is mechanically stable. The lowest eigenvalue belongs to a strain in the proportions ε₄ = 0.6, ε₆ = 1, with x along a and y in the plane of a and b. What the strained cells gave in r²SCAN+rVV10 follows. Those numbers are for a cell that is held in this shape, and don't count as results. Elastic constants, with the atoms free and no field: C₁₁ = 17.2, C₁₂ = 8.5, C₁₃ = 18.0, C₂₂ = 12.0, C₂₃ = 13.2, C₃₃ = 33.8, C₄₄ = 5.3, C₅₅ = 9.1, C₆₆ = 0.2, C₁₅ = −1.3, C₂₅ = −2.5, C₃₅ = −8.8 and C₄₆ = −4.1 GPa. Piezoelectric stress coefficients, with x along a and y in the plane of a and b: e₁₁ = −0.39, e₁₂ = −0.23, e₁₃ = −0.35, e₁₅ = 0.09, e₂₄ = 0.35, e₂₆ = −0.11, e₃₁ = 0.36, e₃₂ = 0.38, e₃₃ = 0.73 and e₃₅ = −0.35 C/m²."]}, "run_times": {"this_property": ["r²SCAN+rVV10 finite-difference Γ-point phonons with their ground state (10 atoms, 81 k-points): 10 s on one H100 GPU.", "r²SCAN DFPT permittivity and Born charges with their ground state (10 atoms, 81 k-points, 375-point k-mesh for the density and further k-points of its own for the field's response): 10 s on one H100 GPU.", "r²SCAN+rVV10 single point with Berry-phase polarisation, 6 runs (10 atoms, 10×10×10 k-mesh): 29 to 46 s each on one H100 GPU, summing to 3.8 min.", "r²SCAN+rVV10 single point with Berry-phase polarisation, 3 runs (10 atoms, 10×10×10 k-mesh): 3.1 to 7.5 min each on 16 vCPUs (AMD EPYC), summing to 15 min.", "Together these used 4.1 vCPU-hours and 4.1 min of an H100."]}}